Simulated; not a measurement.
{"molecule": "GeMe3(NH2)", "what": "The cross section and rate for the ionisation of aminotrimethylgermane by electrons, with its polarisability, in the gas", "formula": "C3H11GeN", "ligands": {"Me": "methyl", "NH2": "amido"}, "about": "Each species is calculated as one molecule in vacuum, in its lowest form found. Molecules are chosen to fill series, and some have never been made.", "series": ["The ions of MMe3(NH2), in the gas", "The ions of Ge(NH2)X3, in the gas", "The ions of GeMe3X, in the gas", "The ions of GeMeₙ(NH2), in the gas", "The ions of GeMe₄₋ₙ(NH2)ₙ, in the gas"], "method": {"structure": "The lowest form found of the neutral, a singlet, from starts that the learned potential OrbMol-v2 proposed. It was relaxed in ωB97X-D3(BJ), in PySCF.", "cross_section": "The binary-encounter-Bethe (BEB) model of Kim and Rudd (Phys. Rev. A 50, 3954), a formula with no fitted constant, on the binding and kinetic energies of Hartree–Fock orbitals from PySCF 2.15.1. Those are in def2-TZVP. The level with the largest share (96%) of the orbital that ωB97X-D3(BJ)'s ion lacks is moved to ωB97M-V's vertical ionisation energy, as is any that lies above that, and the others keep Hartree–Fock's energies, which are often too deep. The rates depend strongly on those levels, so they're rougher than the peak. It's the total over all the ions that a collision gives, but leaves out excitation followed by autoionisation. Orbitals of like energies are listed together. Atoms beyond Ne have that basis uncontracted, and SBKJC core potentials, after Huo and Kim (Chem. Phys. Lett. 319, 576). Ionisation from those cores is left out.", "on_G₀W₀'s_levels": "The same sum, on ωB97X-D3(BJ)'s orbitals in that basis, with their binding energies from PySCF's G₀W₀ (density-fitted, by analytic continuation), and with no level moved. Each estimates a band of the photoelectron spectrum, without spin–orbit coupling, though beyond about 20 eV a real band often breaks up into satellites. Levels that DFT puts deeper than 40 eV only keep DFT's energies, and are marked so. A level's make-up is Löwdin's, in the free atoms' orbitals.", "dipole_and_polarisability": "ωB97M-V without its VV10 term, in PySCF, with all electrons in x2c-TZVPPall and diffuse functions. The polarisability is the electronic part alone, from the dipole in small static fields."}, "checks_against_measurements": ["On 13 measured peak cross sections of main-group molecules (etchants, CO2 and halides of Si, Ga, Ge and Sn), BEB on Hartree–Fock's levels is off by a mean of 1.54 Å² (20.6%), and it misses the limits that were set beforehand (20% in values, 50% in their differences, and 85% of those with the right sign). Its mean signed error is -9.8%, and its largest is 3.71 Å². Its differences between related molecules are 38% off, and 10 of the 11 that are clearly not zero have the right sign. On those 13, BEB on G₀W₀'s levels is off by 22.7%, and misses the limits too. On 7 more (alcohols, oxides of nitrogen and C2H2), which are too few to judge, the two are off by 12.5% and 20.6%, or 16.1% and 19.5% with a rough value for SiMe4.", "The rates, and the cross sections away from the peak, aren't checked.", "On 240 measured photoelectron bands up to 20 eV, of 50 small closed-shell molecules with no metal (matched in order), G₀W₀ is off by a mean of 0.24 eV (1.6%) and at most 1.0 eV, which passes the limit of 3% that was set beforehand. On 58 measured first bands of closed shells, many with heavy atoms, G₀W₀ is off by a mean of 0.15 eV (1.3%) and at most 0.5 eV, which passes the limit of 3% that was set beforehand. Radicals' aren't checked.", "On 16 measured polarisabilities (of hydrides, halides, three metallocenes and OsO4), ωB97M-V is off by a mean of 0.31 Å³ (3.6%), which passes the limit of 6% that was set beforehand, as do its trends. It had no case like this one, so this counts as unchecked."], "vertical_ionisation_energy_eV": {"ωB97M-V": 9.1, "PBE0-D3(BJ)": 8.83, "r²SCAN-D4": 8.68, "B2GP-PLYP-D3(BJ)": 9.1, "CCSD(T)": 9.16}, "Hartree–Fock_orbitals_[binding_eV,kinetic_eV,electrons]": [[10.2, 37.5, 2, "moved to the ionisation energy"], [11.2, 27.6, 2], [11.6, 30.5, 2], [13.2, 34.3, 2], [14.6, 26.1, 6], [15.1, 24.4, 4], [15.4, 23.9, 2], [17.0, 33.8, 2], [17.9, 23.3, 2], [24.9, 32.9, 4], [26.0, 29.6, 2], [30.1, 46.7, 2], [304.9, 435.9, 6], [422.3, 601.9, 2]], "BEB_cross_section_Å²": {"10 eV": 0.135, "12 eV": 0.56, "15 eV": 1.76, "20 eV": 5.19, "30 eV": 10.1, "50 eV": 14.0, "70 eV": 14.8, "100 eV": 14.3, "200 eV": 11.2, "500 eV": 6.47, "1000 eV": 3.9}, "its_peak": {"eV": 72, "Å²": 14.8}, "BEB_rate_coefficient_for_Maxwellian_electrons_m³_per_s": {"kT = 2 eV": {"value": 3.4e-16, "with_the_methods'_highest_and_lowest_ionisation_energies": [3.3e-16, 4e-16]}, "kT = 3 eV": {"value": 2.8e-15, "with_the_methods'_highest_and_lowest_ionisation_energies": [2.7e-15, 3e-15]}, "kT = 5 eV": {"value": 1.9e-14, "with_the_methods'_highest_and_lowest_ionisation_energies": [1.8e-14, 1.9e-14]}, "kT = 10 eV": {"value": 1e-13, "with_the_methods'_highest_and_lowest_ionisation_energies": [1e-13, 1e-13]}}, "on_G₀W₀'s_levels": {"G₀W₀_levels_[binding_eV,kinetic_eV,electrons,make-up]": [[9.3, 40.3, 2, "70% N 2p, 20% C 2p"], [10.7, 28.4, 2, "67% C 2p"], [10.9, 29.7, 2, "50% C 2p, 20% N 2p"], [12.3, 35.4, 2, "41% N 2p, 27% C 2p"], [13.8, 26.7, 6, "58% C 2p, 38% H 1s"], [14.3, 24.7, 4, "58% C 2p, 34% H 1s"], [14.5, 24.2, 2, "54% C 2p, 31% H 1s"], [16.0, 34.2, 2, "61% N 2p, 32% H 1s"], [16.6, 23.6, 2, "34% C 2p, 25% Ge 4s"], [22.0, 33.7, 4, "51% C 2s, 38% H 1s"], [22.8, 30.1, 2, "47% C 2s, 33% H 1s"], [26.1, 46.7, 2, "58% N 2s, 27% H 1s"], [279.0, 435.5, 6, "99% C 1s", "DFT's"], [391.1, 601.4, 2, "100% N 1s", "DFT's"]], "BEB_cross_section_Å²": {"10 eV": 0.0889, "12 eV": 0.655, "15 eV": 2.28, "20 eV": 6.15, "30 eV": 11.5, "50 eV": 15.6, "70 eV": 16.3, "100 eV": 15.6, "200 eV": 12.1, "500 eV": 6.97, "1000 eV": 4.19}, "its_peak": {"eV": 70, "Å²": 16.3}, "BEB_rate_coefficient_for_Maxwellian_electrons_m³_per_s": {"kT = 2 eV": 3.9e-16, "kT = 3 eV": 3.2e-15, "kT = 5 eV": 2.2e-14, "kT = 10 eV": 1.1e-13}, "agreement": "Its first level, at 9.33 eV, is 3% above ωB97M-V's vertical ionisation energy. Its peak is 10% above that on Hartree–Fock's levels, and its rate at kT = 3 eV is 18% above theirs."}, "in_ωB97M-V": {"dipole_moment_D": 1.02, "mean_polarisability_Å³": 11.8}, "atoms_in_ωB97X-D3(BJ)_Å": "Ge 0.000 0.000 0.000; C 0.371 0.164 1.904; H -0.522 -0.097 2.491; H 1.190 -0.510 2.200; H 0.669 1.193 2.155; C 1.588 0.499 -1.030; H 1.863 1.549 -0.839; H 1.404 0.383 -2.109; H 2.444 -0.136 -0.755; C -1.511 1.100 -0.545; H -2.404 0.838 0.040; H -1.290 2.168 -0.393; H -1.738 0.947 -1.612; N -0.511 -1.759 -0.280; H -0.779 -1.969 -1.233; H 0.176 -2.444 0.007", "run_times": ["ωB97X-D3(BJ) relaxations of a neutral species, with its vibrations, and its single points in four functionals and with spin–orbit coupling, and its ions at that structure, its Hartree–Fock orbitals and its dipole in small fields, in PySCF (16 atoms): 448 s on 8 vCPUs (AMD EPYC).", "ωB97X-D3(BJ) single points of a neutral and its cation, with the neutral's Hartree–Fock orbitals and G0W0 levels, in PySCF (16 atoms): 85 s on 4 vCPUs (Intel Xeon)."]}